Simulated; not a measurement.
{"formula": "KH3Cl4", "space_group": "R-3c", "property": "lattice thermal conductivity", "of": {"temperature_K": 300}, "method": {"name": "the phonons' Boltzmann equation with three-phonon, four-phonon and isotope scattering, and wave-like tunnelling between branches, on forces from r²SCAN", "program": "The DFT code, phono3py 4.13 and FourPhonon 1.3, with our own scripts for the force constants", "known_error": "In our tests near 300 K, some in PBEsol, crystals that were too anharmonic for this method or had imaginary modes came out at 0.3 to 4 times the measured value."}, "notes": ["The crystal is taken as perfectly ordered, and any mixing of its elements on one kind of site, as in a solid solution, would usually lower the conductivity, and greatly if their masses differ widely.", "An element's sites are numbered in the order in which the structure lists them.", "Wavevectors q are in the reciprocal axes of the conventional cell.", "The remaining notes are on the crystal's structure and ground state.", "The gap of a halide in r²SCAN is typically 25 to 35% too narrow, by our tests."], "caution": "Some of these results are doubtful; see the notes after them.", "values": {"conductivity_W_per_m_K": null}, "structure": {"cell": {"a": 9.597, "c": 12.838}, "sites": [["K", "6b", 0, 0, 0], ["H", "18e", 0.2056, 0, 0.25], ["Cl", "6a", 0, 0, 0.25], ["Cl", "18e", 0.3453, 0, 0.25]], "relaxed_in": "r²SCAN", "starting_structure": "a guess, made by putting other elements into another crystal's structure, and relaxing or resizing it with learned potentials"}, "ground_state": {"method": "r²SCAN", "program": "dft", "energy_above_hull_meV_per_atom": 0, "magnetic_order": "none"}, "notes_on_the_results": {"notes": ["The conductivity isn't settled, since in displacements as large as thermal motion's at 300 K the cubic forces are 30.5% of the harmonic ones, and we trust force constants of the lattice at rest only up to 30%. The fitted force constants give no imaginary phonon.", "Its phonons' widths are on average 50.2% of their frequencies, counting none as over 100%, where we trust this perturbation theory only up to 8%. Without four-phonon scattering, whose calculated rates are unsure once they are so high, the mean width would be 9.1%. The solution itself came to 0.98 W/(m K), as a mean over directions. That and the figures below may be far off, and count as no values. In our tests, crystals that were too anharmonic mostly came out at 0.4 to 0.9 times their measured conductivities, but CuI at 4 times. The force constants were fitted to the forces in 84 randomly displaced supercells, with Born charges found by perturbation theory with r²SCAN.", "By direction, the solution came to 1.35 W/(m K) in the plane of a and b, and 0.23 along c.", "The heat capacity is 1.46 MJ/(m³ K). In displacements as large as classical thermal motion's, the cubic forces are 30% of the harmonic ones. The strongest bonds set that figure, which says little of a loosely held atom. Over all the modes, most of which carry little heat, the phonons' widths are on average 50.2% of their frequencies, and would be 9.1% without four-phonon scattering. Four-phonon collisions make 50% of the scattering of those that carry the heat.", "Half of the heat is carried by phonons below 30 cm⁻¹, and nine tenths below 108, in a spectrum that reaches 2319 and whose widest gap runs from 625 to 2065. Half is carried by free paths of over 1.0 nm, in modes that hold 1.1% of the heat capacity. Half is carried by phonons that are faster than 1.6 km/s, and half by those that live longer than 0.66 ps. These medians follow whichever modes still carry the heat, so more scattering can raise them. Those figures are of the mean over directions. In the worst one, half of the heat is carried by modes that hold 1.6% of the heat capacity, and the carriers' velocities have a median component that way of 1.2 km/s, and their lifetimes a median of 0.35 ps. In the best, those are 0.40%, 1.2 km/s and 1.0 ps.", "By frequency, in steps of 20 cm⁻¹ from zero, the shares of the heat are 27, 30, 5, 13, 11, 6 and 4%, with 3% above 140. By branch, counted from the lowest at each wavevector, the first 6 carry 17, 24, 17, 1, 0 and 1%, and the other 42 together 41%.", "These are the 8 modes with the largest shares of the heat on this mesh of 375 wavevectors, each with its number of equivalent wavevectors, its frequency, speed and lifetime, and their joint share: branch 2 at q = (1/5, 0, 0), ×6, 15 cm⁻¹, 1.9 km/s, 4.0 ps, 6.2%; branch 3 at q = (1/5, 0, 1/5), ×6, 30 cm⁻¹, 3.0 km/s, 1.6 ps, 5.2%; branch 3 at q = (1/5, 0, 0), ×6, 28 cm⁻¹, 3.3 km/s, 1.0 ps, 4.8%; branch 2 at q = (0, 1/5, 1/5), ×6, 17 cm⁻¹, 1.8 km/s, 3.4 ps, 3.8%; branch 3 at q = (0, 0, 1/5), ×2, 16 cm⁻¹, 2.9 km/s, 3.8 ps, 3.0%; branch 2 at q = (1/5, 0, 1/5), ×6, 18 cm⁻¹, 1.8 km/s, 2.4 ps, 2.8%; branch 1 at q = (1/5, 0, 0), ×6, 13 cm⁻¹, 1.5 km/s, 2.5 ps, 2.5%; branch 1 at q = (0, 1/5, 1/5), ×6, 17 cm⁻¹, 1.7 km/s, 2.0 ps, 2.1%. The modes nearest Γ also stand for the longer waves that the mesh misses, so their shares, and those of the lowest frequencies, depend on the mesh. The four-phonon rates are sampled at random, so the lifetime and share of a mode that is scattered mostly that way can be far off.", "It would be 16% higher without four-phonon scattering, the same with one isotope of each element, and the same by relaxation times, which treat every collision as resisting the flow. Tunnelling between modes gives 91% of it, or 0.89 W/(m K), which is left out of the shares of the heat above. In grains of 100 nm, whose walls scatter every phonon, it is 0.98 W/(m K), or 100% as much. That includes 0.89 W/(m K) of tunnelling, which was calculated again with the walls' scattering added to the modes' widths. Of the heat in those grains, tunnelling aside, half is carried below 31 cm⁻¹ and nine tenths below 110, and the lowest three branches carry 56%. With tunnelling, the conductivity within such a grain is 1.35 W/(m K) along a, 1.35 along b and 0.23 along c. Tunnelling isn't calculated again for the mean values without four-phonon scattering and with one isotope of each element, but is held at 0.89 W/(m K).", "By the fitted force constants, the lowest optical mode at Γ is 46 cm⁻¹, moving the atoms mostly along c, with 100% of its kinetic energy on Cl (93% on Cl2); and the lowest mode of the waves that double the cell, at q = (1/2, 0, 1/2), is 35 cm⁻¹, with 92% of its kinetic energy on Cl (82% on Cl2 and 11% on Cl1). Under 40 cm⁻¹ the fit can be off by tens of cm⁻¹, and can hide a weak instability. A mode can be low because its atoms are heavy, so these shares needn't show which atom is held most loosely.", "At 300 K its phonons are strongly damped. Heat then also shifts their frequencies, which is left out, and can change the value by a third or more. The widths and the four-phonon share may be too high, and the conductivity too low, since the crystal has stiff bonds, with phonons up to 2319 cm⁻¹, and where such bonds swing, as in a molecular ion, this method can overstate four-phonon scattering. Hydrogen's zero-point motion is large, and its effect on the force constants is left out. In our test, r²SCAN gave LiH 1.5 times its measured conductivity, and NaH 3 times a pressed pellet's.", "A separate calculation of its harmonic spectrum, by frozen waves, found no imaginary mode at its own wavevectors.", "The remaining notes are on the crystal's structure and ground state.", "The crystal's relaxation began in space group R3c with 16 atoms in the primitive cell, and ended within 0.03 Å of the higher symmetry of space group R-3c."]}, "run_times": {"this_property": ["Drawing of randomly displaced supercells: 2 s on 4 vCPUs (AMD EPYC).", "r²SCAN single point, 70 runs: from 4 s (80 atoms, 2 k-points) to 22 s (80 atoms, 2×2×2 k-mesh) on 16 vCPUs, summing to 10 min.", "r²SCAN single point, 18 runs: from 13 s to 25 s (both of those: 48 atoms, 4 k-points) on 4 vCPUs (Intel Xeon), summing to 5.9 min.", "r²SCAN DFPT permittivity and Born charges with their ground state (16 atoms, 32 k-points, further k-points of its own for the field's response): 8 s on 16 vCPUs (Intel Xeon).", "phono3py and FourPhonon, phonon Boltzmann transport with three-phonon scattering and randomly sampled four-phonon processes, after a fit of force constants to given forces (16 atoms, 375 three-phonon q-points): 3.9 min on 16 vCPUs (AMD EPYC).", "Together these used 4.2 vCPU-hours."]}}